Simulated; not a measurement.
{"material": "A free film of monoclinic (P2₁/c) Hf0.5Zr0.5O2 with (-101) faces, 8 layers of cations thick, at -3% biaxial strain, bare", "series": ["A free film of monoclinic (P2₁/c) Hf0.5Zr0.5O2 with (-101) faces, 8 layers of cations thick, bare. What changes is the strain.", "A free film of a compound in the phase monoclinic (P2₁/c) with (-101) faces, 8 layers of cations thick, at -3% biaxial strain, bare. What changes is the compound.", "A free film of Hf0.5Zr0.5O2 with faces that come from the fluorite cube's {110}, 8 layers of cations thick, at -3% biaxial strain, bare. What changes is the phase and its face."], "method": "Plane-wave PAW DFT in VASP 6.6.1, with static nuclei and a 600 eV cutoff, on a neutral periodic film of Hf8Zr8O32 with 14 Å of vacuum and a dipole correction. It was cut from the crystal's r²SCAN+rVV10 structure (indexed on a cell of 5.107, 5.209 and 5.268 Å at 90.0°, 99.2° and 90.0°), with a face of 5.053 × 6.524 Å at 90.0°. Hf and Zr fill alternate planes, which cross the film. Energies are on a 2×1 k-mesh that is shifted off Γ. Levels are on a 2×2 one with Γ, which can miss a band's edge, and so are HSE06's energies, as differences from r²SCAN+rVV10's. One-shot HSE06 is HSE06's energy and levels on r²SCAN+rVV10's orbitals, without self-consistency. There is no vibrational energy, substrate or electrode. The learned potential PET-MAD, with an electrostatic term of ours, relaxed 443 arrangements of a face on 2 cuts between the layers of cations, with the inside held, and then 18 whole films. It also relaxed 13 starts made from the forms that like films take at another thickness or strain, in a smaller cell or in a like compound, or from its own with Hf and Zr exchanged. With steps from PET-MAD, r²SCAN+rVV10 relaxed 2 structures, and this is the lowest that keeps the phase. The others ended +0.06 eV from it. No larger cell was searched, and no other phase unless this film or a like one fell into it. Every atom was free, with no symmetry. The other functionals' values are single points on that structure and on its crystal's. By our own marks, a film keeps its phase if at most a twentieth of its middle layers' bonds break, as few are new, and as vectors they lie within 0.42 Å of the crystal's on average. A bond that moves by over 1.2 Å counts as broken.", "known_errors": ["r²SCAN+rVV10's bare surface energies, as means over Wulff shapes, against 17 measured on oxides, nearly all by calorimetry on powders: 28% off on average (our mark is 25%), and 7 are too large in size; the changes between them are 79% off (mark 50%), and 37 of 49 go the right way. This missed our marks. The measurements disagree too: monoclinic ZrO2 has 3.45 J/m² by its heat of solution (Radha et al., 2009), and 1.93 by that of adsorbing water (Drazin and Castro, 2015).", "r²SCAN+rVV10's shifts of the outer atoms, against 18 from diffraction on TiO2, Al2O3, MgO and ZnO: 64% off on average (our mark is 40%), and 12 are too large in size; 16 of 18 have the right sign. This missed our marks.", "The crystals' ionisation energies in HSE06, one-shot or self-consistent, against 9 from photoemission on oxides and GaN: 7% off on average (our mark is 10%), and 3 are too large in size; the changes between them are 71% off (mark 50%), and 24 of 27 go the right way. This missed our marks.", "A search with twice the effort, from another seed, found a lower form, by over 0.02 J/m², in 0 of 40 bare films that keep their phase. The largest gain was 0.00 J/m², or 0% of their mean surface energy.", "The records give the forms so found, but a film with no such start may have missed as much.", "In PBEsol, Quantum ESPRESSO's energies for each area differ from VASP's by 1.1% on average, in 82 of our bare films.", "On average over the 306 of our bare Hf0.5Zr0.5O2 films that had both, one-shot HSE06 differs from self-consistent HSE06 by 0.2% in the energy for each area, +0.05 eV (+0.6%) in the ionisation energy and +0.13 eV (+2.4%) in the gap."], "thickness_at_the_crystal's_density_nm": 1.65, "r²SCAN+rVV10_phase": "Of the 78 bonds that its middle has as cut, it has broken 0, and it has made 0 new. As vectors they lie 0.07 Å from the crystal's. The coordination there is 6.8. So it keeps its phase.", "energies": {"about": "The film's energy over that of its crystal under the same strain, for the area of its two faces, so it's their mean.", "surface_energy_J_per_m2": {"r²SCAN+rVV10": 1.7, "r²SCAN": 1.459, "PBEsol": 1.379, "LDA": 1.631, "one-shot HSE06": 1.33, "HSE06": 1.326, "spread_as_percent_of_the_main_value": 22}, "the_compound's_usual_phase": "monoclinic (P2₁/c)", "the_film's_energy_over_that_phase's_crystal_meV_per_cation": {"r²SCAN+rVV10": 505.3, "r²SCAN": 447.1, "PBEsol": 408.4, "LDA": 447.3, "one-shot HSE06": 401.2, "HSE06": 399.5}, "its_own_crystal's_part_of_that_meV_per_cation": {"r²SCAN+rVV10": 68.0, "r²SCAN": 71.8, "PBEsol": 53.8, "LDA": 27.7, "one-shot HSE06": 59.2, "HSE06": 58.5}}, "r²SCAN+rVV10_stress": {"about": "The film's stress beyond its crystal's, as the mean of its two faces. It's positive where a face would shrink, and x is along the cell's first axis.", "surface_stress_N_per_m": {"xx": 1.07, "yy": 5.91, "xy": -0.01}, "the_crystal's_own_GPa": {"xx": -8.06, "yy": -11.45, "xy": 0.05}}, "levels_eV": {"the_top's_vacuum_over_the_bottom's": {"r²SCAN+rVV10": 0.0, "r²SCAN": 0.0, "PBEsol": 0.0, "LDA": 0.0, "HSE06": 0.0}, "about_the_edges": "Against the vacuum beside each face. The film's own edges are its last filled and first empty levels, wherever in the film they lie. The crystal's edges are those of the bulk, placed by the mean potential at the middle layers' cations, so they leave out surface states and confinement.", "the_film's_own_edges": {"r²SCAN+rVV10": {"top": {"ionisation_energy": 6.65, "electron_affinity": 2.47}, "bottom": {"ionisation_energy": 6.65, "electron_affinity": 2.47}, "gap": 4.18}, "one-shot HSE06": {"top": {"ionisation_energy": 7.42, "electron_affinity": 2.0}, "bottom": {"ionisation_energy": 7.42, "electron_affinity": 2.0}, "gap": 5.42}, "HSE06": {"top": {"ionisation_energy": 7.38, "electron_affinity": 2.05}, "bottom": {"ionisation_energy": 7.39, "electron_affinity": 2.06}, "gap": 5.33}}, "the_crystal's_edges": {"r²SCAN+rVV10": {"top": {"ionisation_energy": 6.87, "electron_affinity": 2.64}, "bottom": {"ionisation_energy": 6.87, "electron_affinity": 2.64}, "gap": 4.23}, "one-shot HSE06": {"top": {"ionisation_energy": 7.6, "electron_affinity": 2.18}, "bottom": {"ionisation_energy": 7.6, "electron_affinity": 2.18}, "gap": 5.42}, "HSE06": {"top": {"ionisation_energy": 7.56, "electron_affinity": 2.24}, "bottom": {"ionisation_energy": 7.57, "electron_affinity": 2.24}, "gap": 5.33}}}, "r²SCAN+rVV10_structure": {"about": "Coordinations are Hoppe's effective ones, with their weighted bond lengths. An anion's charge is Bader's, with its hydrogens'. A face's anions are those down to 1.2 Å under its outer layer of cations.", "space_group_within_0.05_A": "P2_1", "its_cut_leaves_two_like_faces": true, "the_crystal": {"coordination": 6.8, "bond_A": 2.118, "bader_charge_e": 2.65, "anions": ["4 O on 3 cations at 2.06 Å, -1.30 e", "4 O on 4 cations at 2.18 Å, -1.36 e"]}, "layers_of_cations_from_the_top": {"coordination": [5.3, 6.9, 6.7, 6.8, 6.8, 6.7, 6.9, 5.3], "bond_A": [2.076, 2.123, 2.122, 2.119, 2.119, 2.122, 2.123, 2.076], "bader_charge_e": [2.6, 2.66, 2.65, 2.66, 2.66, 2.65, 2.66, 2.6]}, "spacings_between_them_A": [1.918, 2.081, 2.086, 2.048, 2.086, 2.08, 1.916], "their_changes_from_the_crystal's_percent": [-7.0, 0.9, 1.1, -0.7, 1.1, 0.9, -7.1], "each_face's_anions_and_any_foreign_ones_inside": {"top": ["1 O on 2 cations at 2.01 Å, -1.25 e", "3 O on 3 cations at 2.10 Å, -1.32 e"], "bottom": ["1 O on 2 cations at 2.01 Å, -1.25 e", "3 O on 3 cations at 2.10 Å, -1.32 e"]}, "cell_A": [[5.053, 0.0, 0.0], [0.0, 6.524, 0.0], [0.0, 0.0, 30.4]], "fractional_positions": {"O": "0.6076 0.5893 0.7699; 0.7337 0.1320 0.7406; 0.2466 0.0972 0.7347; 0.2526 0.6492 0.7146; 0.7732 0.8150 0.6913; 0.7451 0.4033 0.6761; 0.2454 0.3388 0.6640; 0.2038 0.9087 0.6470; 0.7001 0.0849 0.6276; 0.7462 0.6542 0.6060; 0.2502 0.5940 0.5974; 0.2964 0.1717 0.5767; 0.7966 0.3366 0.5588; 0.7497 0.9178 0.5381; 0.2484 0.8530 0.5295; 0.1959 0.4274 0.5087; 0.6960 0.5982 0.4912; 0.7484 0.1725 0.4703; 0.2498 0.1079 0.4618; 0.2965 0.6889 0.4411; 0.7962 0.8540 0.4232; 0.7501 0.4317 0.4025; 0.2463 0.3714 0.3939; 0.2002 0.9407 0.3723; 0.7041 0.1171 0.3528; 0.7451 0.6868 0.3359; 0.2449 0.6226 0.3239; 0.2724 0.2108 0.3088; 0.7514 0.3768 0.2852; 0.7463 0.9285 0.2652; 0.2335 0.8940 0.2594; 0.1076 0.4365 0.2301", "Hf": "0.5201 0.8515 0.7393; 0.0382 0.6241 0.6583; 0.5400 0.3629 0.6111; 0.0401 0.1425 0.5243; 0.5401 0.8831 0.4756; 0.0399 0.6627 0.3888; 0.5381 0.4016 0.3416; 0.0198 0.1745 0.2607", "Zr": "0.4733 0.3706 0.7284; 0.9609 0.1092 0.6831; 0.4563 0.8884 0.5934; 0.9545 0.6237 0.5430; 0.4545 0.4018 0.4569; 0.9564 0.1372 0.4065; 0.4606 0.9165 0.3168; 0.9729 0.6552 0.2716"}}, "run_times": ["a crystal's r²SCAN+rVV10 relaxation in VASP, with steps from PET-MAD (12 atoms): 255 s on 16 vCPUs (AMD EPYC).", "a crystal's r²SCAN+rVV10 relaxation in VASP, with steps from PET-MAD (12 atoms): 1,681 s on 8 vCPUs (AMD EPYC).", "a search of the faces with the learned potential PET-MAD, 2 runs (48 atoms): 230 to 341 s each on 16 vCPUs (AMD EPYC).", "a film's r²SCAN+rVV10 relaxation in VASP, with steps from PET-MAD, 2 runs (48 atoms): 444 to 529 s each on 16 vCPUs (AMD EPYC, Intel Xeon).", "relaxations with the learned potential PET-MAD, 2 runs (48 atoms): 42 to 53 s each on 8 vCPUs (AMD EPYC, Intel Xeon).", "a film's single points in VASP, in r²SCAN+rVV10, r²SCAN, PBEsol and the LDA, with Bader's charges by critic2 (48 atoms): 577 s on 16 vCPUs (AMD EPYC).", "a film's one-shot HSE06 single point in VASP, after one in r²SCAN+rVV10 (48 atoms): 675 s on 16 vCPUs (AMD EPYC).", "a film's HSE06 single point in VASP, after one in r²SCAN+rVV10 (48 atoms): 5,644 s on 32 vCPUs (AMD EPYC).", "a crystal's single points in VASP, in r²SCAN+rVV10, r²SCAN, PBEsol and the LDA, with Bader's charges by critic2, 2 runs (12 atoms): 119 to 169 s each on 8 vCPUs (AMD EPYC, Intel Xeon).", "a crystal's one-shot HSE06 single point in VASP, after one in r²SCAN+rVV10, 3 runs (12 atoms): 100 to 210 s each on 8 vCPUs (AMD EPYC, Intel Xeon).", "a crystal's HSE06 single point in VASP, after one in r²SCAN+rVV10, 2 runs (12 atoms): 904 to 1,005 s each on 16 vCPUs (AMD EPYC).", "a crystal's single points in VASP, in r²SCAN+rVV10, r²SCAN, PBEsol and the LDA, with Bader's charges by critic2 (12 atoms): 322 s on 16 vCPUs (AMD EPYC).", "a crystal's HSE06 single point in VASP, after one in r²SCAN+rVV10 (12 atoms): 929 s on 32 vCPUs (AMD EPYC)."]}